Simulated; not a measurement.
{"formula": "MgCoNi", "space_group": "Amm2", "property": "relaxed structure and formation energy", "method": {"name": "r²SCAN", "program": "dft", "known_error": "On magnetic metals in our tests, it missed measured formation enthalpies by 0.08 eV per atom and volumes by 2% on average. Its competing phases and elements may have used any of our builds. Put on one zero, their energies agreed within 0.13 meV per atom in nine of ten, but about one magnetic run in fifty ended in another state."}, "notes": ["A learned potential took the relaxation's first steps, and DFT finished it. No distortion of lower symmetry was looked for, except any that an order of spins or orbitals brings, so the crystal may be unstable against one.", "The hull is built from a list of measured and predicted phases of these elements, in the same method. Most of those were relaxed by a learned potential and then loosely by DFT, which in a few left the potential's cell as it was.", "In our tests the cohesive energies of 22 transition metals missed by 0.4 eV per atom on average, and a compound carries its elements' errors in proportion.", "The states at the Fermi level are averaged over about 0.1 eV.", "A label such as Mg1 counts that element's sites, in the structure's order.", "The formation energy is relative to hcp Mg, ferromagnetic fcc Co (lower in r²SCAN than its usual form) and ferromagnetic fcc Ni.", "Our list of phases has no other structure of this formula, so none was compared.", "The relaxed crystal is itself among the listed phases, one from the Materials Project.", "r²SCAN puts the magnetic metals Cr, Fe and Co too low in energy beside many of their compounds, so one that has been made can seem unstable, most of all where that element is among its competing phases. In our tests, the formation energies of CoSb, Co₂P, Zr₂Co, HfCo₂, FeGe, FeSi and Cr₃Si lay about 0.1 to 0.2 eV per atom above measured ones, but those of Pt's alloys with Cr or Fe (CrPt₃, FePt, FePt₃ and Fe₃Pt) lay about as far below.", "r²SCAN can give a metal moments that are too large, or that the real one lacks, and can choose the wrong order."], "values": {"formation_energy_eV_per_atom": -0.07, "energy_above_hull_meV_per_atom": 27, "cohesive_energy_eV_per_atom": 3.77, "band_gap_eV": 0.0, "states_at_fermi_level_per_eV_per_atom": 0.62, "unenhanced_sommerfeld_coefficient_mJ_per_K2_per_mol_of_atoms": 1.47, "density_g_per_cm3": 6.03, "volume_Å3_per_atom": 13.02, "magnetic_order": "ferromagnetic", "kind_of_order_is_decided_in_this_method": true, "net_moment_μB_per_formula_unit": 1.99, "dimensions_of_bonding": 3, "is_polar": true, "nearest_neighbours_Å": {"Co–Co": 2.31, "Ni–Ni": 2.36, "Co–Ni": 2.38, "Mg–Ni": 2.76}, "neighbours": {"Mg1": "5 Ni (3 at 2.76 and 2 at 2.80 Å), 7 Co at 2.80 to 2.88 Å and 4 Mg (1 at 2.90, 2 at 2.94 and 1 at 3.00 Å)", "Mg2": "7 Ni (1 at 2.77, 2 at 2.78 and 4 at 2.82 Å), 5 Co (2 at 2.79, 2 at 2.81 and 1 at 2.92 Å) and 4 Mg (1 at 2.83, 2 at 2.94 and 1 at 3.00 Å)", "Co1": "2 Co at 2.35 Å, 4 Ni (3 at 2.41 and 1 at 2.44 Å) and 6 Mg at 2.81 to 2.92 Å [icosahedron]", "Co2": "4 Co (1 at 2.31, 2 at 2.35 and 1 at 2.47 Å), 2 Ni at 2.38 and 2.50 Å and 6 Mg (2 at 2.79, 2 at 2.80 and 2 at 2.88 Å) [icosahedron]", "Ni1": "6 Co (2 at 2.38, 2 at 2.44 and 2 at 2.50 Å) and 6 Mg (2 at 2.77 and 4 at 2.80 Å) [icosahedron]", "Ni2": "4 Ni (2 at 2.40 and 2 at 2.48 Å), 2 Co at 2.41 Å and 6 Mg (2 at 2.76 and 4 at 2.78 Å) [icosahedron]", "Ni3": "4 Ni at 2.36 to 2.48 Å, 2 Co at 2.41 Å and 6 Mg (2 at 2.76 and 4 at 2.82 Å) [icosahedron]"}, "lowest_mixture_of_other_formulas": [{"formula": "Mg2Ni", "space_group": "P6_222", "share_of_atoms": 0.333, "formation_energy_eV_per_atom": -0.123, "structure_is_from": "the Materials Project"}, {"formula": "MgNi2", "space_group": "P6_3/mmc", "share_of_atoms": 0.333, "formation_energy_eV_per_atom": -0.167, "structure_is_from": "the Materials Project"}, {"formula": "Co", "share_of_atoms": 0.333}], "energy_above_that_mixture_meV_per_atom": 27}, "structure": {"cell": {"a": 7.687, "b": 4.777, "c": 8.511}, "sites": [["Mg", "4c", 0.1888, 0, 0], ["Mg", "4c", 0.3156, 0, 0.3333], ["Co", "4c", 0.2465, 0, 0.6709], ["Co", "4d", 0, 0.2419, 0.2461], ["Ni", "2a", 0, 0, 0.491], ["Ni", "2b", 0.5, 0, 0.8375], ["Ni", "4e", 0.5, 0.2466, 0.0827]], "relaxed_in": "r²SCAN", "before_relaxation": {"source": "a calculated one from the Materials Project", "space_group": "Amm2", "cell": {"a": 7.752, "b": 4.794, "c": 8.493}, "sites": [["Mg", "4c", 0.1876, 0, 0], ["Mg", "4c", 0.3148, 0, 0.3333], ["Co", "4c", 0.2451, 0, 0.6718], ["Co", "4d", 0, 0.2405, 0.2479], ["Ni", "2a", 0, 0, 0.4936], ["Ni", "2b", 0.5, 0, 0.8354], ["Ni", "4e", 0.5, 0.2458, 0.0816]]}}, "run_times": {"relaxation_and_ground_state": ["The learned potential PET-OMat, first guess at the structure, which DFT may not use (12 atoms): 10 s on 4 vCPUs (AMD EPYC).", "r²SCAN single point, 6 runs (spin-polarised): from 30 s (12 atoms, 320 k-points, light settings) to 5.0 min (24 atoms, 160 k-points, light settings) on 4 vCPUs, summing to 11 min.", "r²SCAN single point, 3 runs: from 3 s (12 atoms, 320 k-points, light settings) to 5 s (24 atoms, 324 k-points, spin-polarised) on one H100 GPU, summing to 13 s.", "r²SCAN single point, 10 runs (spin-polarised): from 28 s (12 atoms, 320 k-points, light settings) to 2.7 min (24 atoms, 160 k-points, light settings) on 16 vCPUs, summing to 9.8 min.", "r²SCAN relaxation, 2 runs (spin-polarised, 6 steps): 5 s (12 atoms, 256 k-points) and 8 s (24 atoms, 135 k-points) on one H100 GPU.", "r²SCAN relaxation, 2 runs (spin-polarised): 86 s (24 atoms, 128 k-points, 5 steps) and 2.1 min (12 atoms, 648 k-points, 4 steps) on 16 vCPUs (Intel Xeon).", "r²SCAN single point (12 atoms, 320 k-points, spin-polarised, light settings): 2.3 min on 4 vCPUs (Intel Xeon 6975P-C).", "r²SCAN single point (24 atoms, 192 k-points, spin-polarised, light settings): 12 min on 16 vCPUs (AMD EPYC).", "r²SCAN single point with band energies (12 atoms, 648 k-points, bands at 262 k-points, spin-polarised): 6 s on one H100 GPU.", "Together these used 7.8 vCPU-hours and 31 s of an H100."]}}